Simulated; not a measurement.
{"formula": "Sc7V9O24", "space_group": "P1", "property": "electronic permittivity and Born charges", "method": {"name": "HSE06 perturbation theory, with the ions held, on the structure from r²SCAN+U (U = 1 eV on V), in its magnetic order", "program": "dft", "known_error": "In our tests of HSE06 on 15 magnetic insulators, beside four in which it gave no value or didn't finish, the electronic permittivity was typically 6% from the measured one, and no crystal's mean error was much over 10%, except in two compounds of Eu, whose values were 20 and 51% too high."}, "notes": ["The indices and the reflectance, at normal incidence, hold well below the gap and above the vibrations, and the polarisability is by Clausius and Mossotti's relation. A single permittivity is a mean over directions, and the single index and the reflectance follow from the mean electronic permittivity. The principal indices are listed lowest first, and the birefringence is their spread.", "Tensors have x along a and y in the plane of a and b, and a Born tensor is that of the atom at its site's listed position, with a row for each direction of the field. An element's sites are numbered in the structure's order.", "The structure's stability wasn't tested in HSE06.", "The remaining notes are on the crystal's structure and ground state.", "In our tests on oxides, the gap in r²SCAN with a U missed measured ones by 0.5 eV on average, and was about as often too wide as too narrow.", "r²SCAN+U can choose the wrong magnetic order, or give one to a crystal that really has none."], "caution": "Some of these results are doubtful; see the notes after them.", "values": {"electronic_permittivity": 4.49, "refractive_index": 2.12, "principal_refractive_indices": [2.103, 2.124, 2.133], "birefringence": 0.03, "reflectance_below_the_gap": 0.129, "electronic_polarisability_Å3_per_formula_unit": 56.8, "electronic_permittivity_tensor": [[4.53, -0.02, -0.02], [-0.02, 4.52, 0.01], [-0.02, 0.01, 4.43]], "born_charges_e": [{"site": "Sc1", "mean": 3.81, "tensor": [[3.66, -0.25, -0.02], [-0.22, 3.86, 0.34], [0.09, 0.28, 3.9]]}, {"site": "Sc2", "mean": 3.78, "tensor": [[3.55, 0.08, -0.36], [0.14, 4.34, -0.28], [-0.09, -0.07, 3.46]]}, {"site": "Sc3", "mean": 3.77, "tensor": [[4.29, -0.47, 0.19], [-0.39, 3.81, -0.21], [0.07, -0.23, 3.2]]}, {"site": "Sc4", "mean": 3.77, "tensor": [[4.0, -0.01, -0.39], [-0.15, 3.34, -0.15], [-0.52, -0.21, 3.96]]}, {"site": "Sc5", "mean": 3.77, "tensor": [[4.08, 0.22, 0.12], [0.43, 3.76, 0.38], [0.11, 0.27, 3.46]]}, {"site": "Sc6", "mean": 3.78, "tensor": [[3.48, 0.05, 0.41], [0.16, 3.79, -0.15], [0.32, -0.2, 4.07]]}, {"site": "Sc7", "mean": 3.78, "tensor": [[3.48, 0.35, 0.32], [0.27, 3.47, -0.4], [0.28, -0.24, 4.38]]}, {"site": "V1", "mean": 3.46, "tensor": [[3.68, 0.49, 0.07], [0.42, 3.54, 0.08], [0.05, -0.08, 3.15]]}, {"site": "V2", "mean": 3.44, "tensor": [[3.49, -0.19, -0.31], [-0.22, 3.25, 0], [-0.18, -0.09, 3.58]]}, {"site": "V3", "mean": 3.45, "tensor": [[4.0, 0.41, -0.08], [0.4, 2.42, 0.33], [-0.07, 0.31, 3.95]]}, {"site": "V4", "mean": 3.48, "tensor": [[4.0, -0.37, -0.33], [-0.43, 4.06, -0.32], [-0.37, -0.44, 2.39]]}, {"site": "V5", "mean": 3.42, "tensor": [[3.5, -0.16, 0.2], [-0.22, 3.44, -0.2], [0.17, 0.01, 3.32]]}, {"site": "V6", "mean": 3.46, "tensor": [[3.4, 0.43, -0.07], [0.27, 3.81, -0.17], [-0.17, -0.23, 3.15]]}, {"site": "V7", "mean": 3.33, "tensor": [[3.03, -0.23, -0.08], [-0.02, 3.35, 0.37], [-0.04, 0.5, 3.61]]}, {"site": "V8", "mean": 3.47, "tensor": [[4.28, -0.3, 0.25], [-0.28, 3.71, 0.5], [0.27, 0.58, 2.42]]}, {"site": "V9", "mean": 3.44, "tensor": [[2.35, -0.16, -0.39], [-0.18, 4.07, -0.09], [-0.36, -0.09, 3.92]]}, {"site": "O1", "mean": -2.49, "tensor": [[-2.89, 0.04, 0.4], [-0.11, -2.13, 0.08], [0.36, -0.02, -2.46]]}, {"site": "O2", "mean": -2.35, "tensor": [[-1.93, -0.06, 0.06], [0.09, -2.46, 0.47], [-0.02, 0.48, -2.68]]}, {"site": "O3", "mean": -2.46, "tensor": [[-2.44, -0.06, -0.15], [-0.17, -2.78, -0.37], [-0.25, -0.32, -2.15]]}, {"site": "O4", "mean": -2.4, "tensor": [[-2.92, -0.4, 0.13], [-0.14, -2.11, -0.02], [0.02, -0.08, -2.16]]}, {"site": "O5", "mean": -2.37, "tensor": [[-2.23, 0.19, 0.06], [0.12, -2.53, -0.28], [0.02, -0.3, -2.35]]}, {"site": "O6", "mean": -2.44, "tensor": [[-2.47, 0.06, -0.07], [0.21, -2.59, 0.37], [0.01, 0.35, -2.25]]}, {"site": "O7", "mean": -2.38, "tensor": [[-1.86, -0.02, -0.08], [0.22, -2.65, -0.29], [0.1, -0.32, -2.63]]}, {"site": "O8", "mean": -2.38, "tensor": [[-2.59, -0.16, -0.37], [-0.15, -2.01, -0.14], [-0.28, -0.01, -2.54]]}, {"site": "O9", "mean": -2.37, "tensor": [[-1.9, 0.09, -0.03], [-0.11, -3.02, -0.08], [0.01, -0.19, -2.2]]}, {"site": "O10", "mean": -2.34, "tensor": [[-2.12, -0.02, 0.09], [-0.12, -2.77, 0.04], [0.13, 0.1, -2.13]]}, {"site": "O11", "mean": -2.38, "tensor": [[-2.18, 0.19, 0.08], [0.32, -2.62, -0.36], [0.07, -0.3, -2.34]]}, {"site": "O12", "mean": -2.3, "tensor": [[-2.03, -0.07, -0.32], [-0.15, -2.03, -0.26], [-0.42, -0.15, -2.83]]}, {"site": "O13", "mean": -2.47, "tensor": [[-2.66, 0.39, -0.21], [0.52, -2.66, 0.2], [-0.04, 0.08, -2.07]]}, {"site": "O14", "mean": -2.47, "tensor": [[-2.34, 0.21, 0.05], [0.3, -2.84, -0.54], [-0.06, -0.21, -2.23]]}, {"site": "O15", "mean": -2.26, "tensor": [[-2.64, -0.31, -0.01], [-0.27, -2.02, 0.07], [0.19, 0.02, -2.12]]}, {"site": "O16", "mean": -2.33, "tensor": [[-2.09, 0, 0.08], [-0.01, -2.17, 0.23], [-0.04, 0.25, -2.75]]}, {"site": "O17", "mean": -2.41, "tensor": [[-2.66, -0.33, -0.2], [-0.27, -2.36, -0.23], [-0.18, -0.24, -2.2]]}, {"site": "O18", "mean": -2.28, "tensor": [[-2.39, 0.04, 0.25], [-0.26, -1.85, 0.18], [0.38, 0.03, -2.59]]}, {"site": "O19", "mean": -2.47, "tensor": [[-2.72, 0.02, 0.45], [0.04, -2.26, 0.07], [0.33, 0.13, -2.44]]}, {"site": "O20", "mean": -2.49, "tensor": [[-2.76, 0.39, -0.26], [0.25, -2.5, 0.13], [-0.09, -0.01, -2.21]]}, {"site": "O21", "mean": -2.32, "tensor": [[-2.33, -0.3, 0.29], [-0.22, -2.5, 0.32], [0.17, 0.3, -2.14]]}, {"site": "O22", "mean": -2.5, "tensor": [[-2.5, -0.1, 0.16], [-0.17, -2.78, 0.22], [0.23, 0.3, -2.22]]}, {"site": "O23", "mean": -2.4, "tensor": [[-2.82, 0.22, -0.38], [0.06, -2.3, 0.02], [-0.28, -0.02, -2.08]]}, {"site": "O24", "mean": -2.36, "tensor": [[-2.79, 0.09, 0.45], [0, -2.12, 0.11], [0.1, 0.08, -2.15]]}]}, "structure": {"cell": {"a": 8.275, "b": 8.294, "c": 8.337, "alpha": 109.56, "beta": 109.8, "gamma": 108.78}, "sites": [["Sc", "1a", 0, 0, 0], ["Sc", "1a", 0.0405, 0.2144, 0.7518], ["Sc", "1a", 0.2498, 0.4637, 0.2855], ["Sc", "1a", 0.4938, 0.9976, 0.4994], ["Sc", "1a", 0.5287, 0.7836, 0.8189], ["Sc", "1a", 0.7466, 0.9583, 0.2851], ["Sc", "1a", 0.8196, 0.533, 0.7856], ["V", "1a", 0.0342, 0.7137, 0.2557], ["V", "1a", 0.0669, 0.4973, 0.5665], ["V", "1a", 0.2821, 0.7479, 0.0345], ["V", "1a", 0.286, 0.2492, 0.5353], ["V", "1a", 0.3151, 0.0295, 0.7827], ["V", "1a", 0.5314, 0.2784, 0.3124], ["V", "1a", 0.5671, 0.4929, 0.0681], ["V", "1a", 0.7802, 0.2508, 0.0401], ["V", "1a", 0.7881, 0.7426, 0.5316], ["O", "1a", 0.0099, 0.2604, -0.0016], ["O", "1a", 0.0136, 0.4954, 0.3151], ["O", "1a", 0.0157, 0.2185, 0.4906], ["O", "1a", 0.064, 0.9766, 0.7762], ["O", "1a", 0.0581, 0.4851, 0.8125], ["O", "1a", 0.0618, 0.7933, 0.0564], ["O", "1a", 0.2301, 0.9808, 0.5028], ["O", "1a", 0.2586, 0.2031, 0.2612], ["O", "1a", 0.2629, 0.7759, 0.787], ["O", "1a", 0.292, 0.7134, 0.2711], ["O", "1a", 0.3293, 0.5119, 0.5714], ["O", "1a", 0.3299, 0.2937, 0.8127], ["O", "1a", 0.5035, 0.6965, 0.0257], ["O", "1a", 0.5145, 0.0184, 0.2575], ["O", "1a", 0.5168, 0.5177, 0.2905], ["O", "1a", 0.5547, 0.0158, 0.7649], ["O", "1a", 0.5498, 0.287, 0.5774], ["O", "1a", 0.5456, 0.2291, 0.0674], ["O", "1a", 0.7396, 0.7394, 0.7533], ["O", "1a", 0.7491, 0.9756, 0.5454], ["O", "1a", 0.7744, 0.4727, -0.0041], ["O", "1a", 0.7922, 0.0247, 0.082], ["O", "1a", 0.8149, 0.505, 0.5158], ["O", "1a", 0.8297, 0.7479, 0.3082]], "relaxed_in": "r²SCAN+U (U = 1 eV on V)", "starting_structure": "a calculated one from the Materials Project"}, "ground_state": {"method": "r²SCAN+U", "program": "dft", "energy_above_hull_meV_per_atom": 13, "magnetic_order": "ferromagnetic", "kind_of_order_is_decided_in_this_method": false}, "notes_on_the_results": {"notes": ["Where the gap without exact exchange is narrow or closed, as it is here, HSE06's electronic permittivity can be far off.", "The remaining notes are on the crystal's structure and ground state.", "The magnetic order is undecided, since the lowest states are too close to rank with confidence.", "The gap depends on the order: in r²SCAN+U and on the same k-points, another state, with opposed spins and no net moment, has a gap that is 0.09 eV wider."]}, "run_times": {"this_property": ["HSE06 single point (40 atoms, 3×3×3 k-mesh, spin-polarised): 98 min on 16 vCPUs (AMD EPYC).", "HSE06 DFPT permittivity and Born charges with their ground state (40 atoms, 3×3×3 k-mesh, further k-points of its own for the field's response, spin-polarised): 43 min on 32 vCPUs (AMD EPYC).", "Together these used 49 vCPU-hours."]}}